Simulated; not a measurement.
{"formula": "Cd2RhF8", "space_group": "C2/m", "property": "refractive index and optical absorption", "method": {"name": "r²SCAN by independent particles, moved to HSE06's gap, without excitons, local fields, phonons or spin–orbit coupling", "program": "dft", "known_error": "We have no test on magnets, and in our tests on 54 other crystals with direct gaps over 1.2 eV, it missed the refractive index measured below the gap by 3% on average."}, "notes": ["The onsets share the error of HSE06's gap. In our one test on a magnet of a 4d or 5d metal HSE06's gap was about 2 eV wider than the measured one, and in 44 magnetic insulators of 3d metals it missed by 0.7 eV on average.", "Coordinates of k are in the reciprocal axes of the conventional cell.", "The remaining notes are on the crystal's structure and ground state.", "r²SCAN can choose the wrong magnetic order, or give one to a crystal that really has none."], "caution": "Some of these results are doubtful; see the notes after them.", "structure": {"cell": {"a": 9.403, "b": 7.197, "c": 4.488, "beta": 109.19}, "sites": [["Cd", "4i", 0.3441, 0, 0.6417], ["Rh", "2a", 0, 0, 0], ["F", "4i", 0.1226, 0, 0.7444], ["F", "4i", 0.4077, 0, 0.1929], ["F", "8j", 0.1372, 0.1819, 0.2601]], "relaxed_in": "r²SCAN", "starting_structure": "a calculated one from the Alexandria database"}, "values": {"refractive_index_at_long_wavelengths": 1.72, "electronic_permittivity": 2.97, "refractive_index_at_589_nm": 1.81, "refractive_index_at_589_nm_by_polarisation": {"at 18° from b": 1.68, "at 34° from a": 1.78, "at 13° from c": 1.95}, "birefringence_at_long_wavelengths": 0.129, "birefringence_at_589_nm": 0.267, "abbe_number": null, "onset_of_direct_absorption_at_1_per_μm_eV": 2.32, "onset_above_band_gap_eV": 0.05, "onset_of_direct_absorption_at_10_per_μm_eV": 2.4, "direct_absorption_at_589_nm_per_μm": 0, "efficiency_of_an_ideal_solar_cell_0.5_μm_thick_by_direct_absorption_percent": 7.8}, "ground_state": {"method": "r²SCAN", "program": "dft", "energy_above_hull_meV_per_atom": 9, "magnetic_order": "ferromagnetic", "kind_of_order_is_decided_in_this_method": false}, "notes_on_the_results": {"notes": ["Every transition is moved up by 1.78 eV, which makes the least direct gap 2.32 eV, as in HSE06. The band gap in HSE06 is 2.27 eV, and without phonons nothing is absorbed between the two.", "The transition across r²SCAN's least direct gap, at a point near k = (0.41, 0.48, −0.39), is forbidden or nearly so: its Kane energy 2|p|²/m is under 0.01 eV. No transition at that point up to 3.0 eV higher has a mean Kane energy of 1 eV. But absorption is strong just above that gap, so the transition across the least direct gap doesn't describe the edge.", "Some polarisation reaches 1 per μm at 2.32 eV, and each has done so by 4.04 eV. But they don't all reach it at once until 4.48 eV.", "Up to 9 eV, the mean ε₂, smoothed by 0.1 eV, has peaks of 0.76 at 2.4 eV, 1.1 at 4.8 eV, 1.4 at 5.5 eV and 4.0 at 8.2 eV.", "The mean index doesn't rise from 656 nm to 486, where it is 1.77 and 1.60, so it has no Abbe number.", "Sunlight (AM1.5G) offers 9.4 mA/cm² above the band gap of 2.27 eV, of which a film 500 nm thick on a mirror, with no reflection at its front, absorbs 4.4. With only the radiative loss of a perfect absorber with that gap, a film's efficiency would be 7.8%. That is as uncertain as the absorption near the edge.", "The shift exceeds the gap that it corrects, so the strength of the absorption near the edge is uncertain. Where that absorption is strong, the index is uncertain too, even at long wavelengths. In a magnet one shift for all transitions is crude, and those within an ion's own shell, which colour many such crystals, are missing. Its magnetic order, with its orbitals, has less symmetry than the given structure, and so adds to any difference between polarisations. Domains, or warmth, would average that part out.", "The remaining notes are on the crystal's structure and ground state.", "The magnetic order is undecided, since the lowest states are too close to rank with confidence.", "A distortion to a lower symmetry strains the crystal by up to 1.2% and shifts atoms by up to 0.06 Å, which is averaged out in the structure that is given.", "Without a U, the gap in r²SCAN of a compound with moments on an open d shell can be several times too narrow.", "The ground state leaves out spin–orbit coupling, which is strong on Rh, and can change or remove the moments, and with them the order and any gap."]}, "run_times": {"this_property": ["HSE06 single point with band energies (11 atoms, 60 k-points, bands at 8 k-points, spin-polarised): 28 s on 16 vCPUs (AMD EPYC).", "r²SCAN single point with independent-particle optics (11 atoms, 294 k-points, 147-point k-mesh for the optics, 95 bands, k·p interpolation between the k-points, spin-polarised): 20 s on 16 vCPUs (AMD EPYC).", "r²SCAN single point with independent-particle optics (11 atoms, 294 k-points, 1 k-point for the optics, 20 empty bands, spin-polarised): 44 s on 16 vCPUs (AMD EPYC).", "Together these used 25 vCPU-minutes."]}}